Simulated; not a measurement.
{"material": "amorphous Si₇₂Y₂₈ oxynitride with 52% N", "nominal_atomic_percent": {"N": 31.0, "O": 28.62, "Si": 29.08, "Y": 11.31}, "how_its_cells_were_made": "The learned potential PET-MAD-S 1.6 cooled 6 melts of about 102 atoms (starting temperature 3900 to 4200 K) at 85 to 92 K/ps, with its pressure corrected to DFT's, to 45% of their starting temperature, and then to 300 K in a few ps. VASP, in r²SCAN+rVV10 without spin, then relaxed each glass's atoms and volume at 0 K. Springs kept the hot anions from pairing. So fast a quench leaves more disorder than a real glass has, and the composition may really crystallise or unmix.", "cell": "Number 3 of 6. One cell's values scatter about the glass's.", "atoms_in_the_cell": {"N": 31, "O": 28, "Si": 29, "Y": 11}, "structure": {"method": "A learned potential's quench, last relaxed in r²SCAN+rVV10 by our DFT code.", "cubic_cell_side_angstrom": 10.593, "positions_angstrom": {"N": [[10.21, 0.25, 0.21], [2.47, 0.95, 10.45], [5.86, 6.05, 3.98], [5.69, 3.26, 4.42], [7.82, 4.22, 3.51], [2.99, 4.72, 10.42], [9.04, 5.83, 6.87], [9.44, 8.24, 0.45], [5.36, 4.41, 1.65], [1.4, 0.58, 2.56], [5.41, 0.3, 4.87], [3.79, 5.56, 7.86], [0.19, 0.7, 5.53], [6.5, 8.93, 3.4], [9.58, 8.75, 6.24], [10.32, 2.63, 7.56], [4.82, 3.2, 9.32], [4.92, 0.43, 8.75], [4.26, 9.2, 0.05], [1.8, 3.13, 3.32], [5.58, 6.16, 10.1], [3.87, 6.89, 1.61], [9.5, 6.7, 4.28], [0.75, 5.16, 8.56], [0.31, 8.94, 3.77], [8.46, 6.24, 1.75], [3.1, 1.98, 5.14], [7.46, 10.2, 0.8], [7.26, 1.28, 3.01], [1.8, 8.82, 1.26], [3.26, 9.37, 3.54]], "O": [[0.19, 10.38, 8.19], [2.61, 9.61, 8.6], [8.48, 2.45, 5.37], [0.65, 2.61, 0.98], [8.66, 0.6, 7.14], [2.39, 3.14, 8.04], [1.17, 4.01, 5.9], [4.76, 8.11, 5.27], [5.62, 1.37, 0.84], [3.89, 1.44, 2.65], [3.13, 9.81, 6.22], [2.39, 7.23, 9.81], [1.42, 6.59, 3.11], [7.16, 2.35, 8.63], [8.44, 9.62, 8.98], [7.29, 7.56, 5.68], [8.88, 5.78, 9.65], [8.04, 2.47, 0.57], [5.39, 2.35, 6.76], [5.23, 7.76, 7.95], [0.43, 6.05, 0.43], [1.61, 7.26, 5.59], [10.45, 7.61, 8.48], [9.73, 2.23, 3.12], [6.5, 5.21, 7.91], [10.35, 4.64, 2.65], [8.54, 10.16, 4.36], [3.42, 4.81, 4.81]], "Si": [[4.56, 5.65, 0.74], [0.62, 7.26, 4.28], [1.06, 0.97, 0.87], [2.38, 3.65, 4.86], [6.93, 10.49, 4.05], [2.5, 1.57, 3.46], [1.71, 9.49, 2.79], [6.17, 7.59, 4.51], [9.01, 5.4, 3.09], [8.91, 9.76, 0.09], [10.07, 9.87, 4.97], [5.28, 6.17, 8.42], [4.12, 9.64, 4.97], [3.54, 4.17, 8.79], [8.24, 2.54, 3.69], [7.18, 1.26, 1.26], [6.02, 4.5, 3.27], [9.87, 6.11, 8.28], [8.87, 7.15, 5.87], [5.55, 1.98, 8.39], [0.32, 3.16, 2.5], [1.63, 5.7, 10.0], [3.13, 8.0, 0.64], [0.95, 3.82, 7.5], [9.64, 1.68, 6.3], [4.9, 2.01, 5.19], [9.45, 6.55, 0.43], [3.55, 10.48, 9.66], [9.42, 9.76, 7.6]], "Y": [[6.11, 9.15, 9.33], [0.81, 8.96, 9.84], [8.65, 8.37, 2.6], [3.86, 2.71, 0.84], [9.17, 1.73, 9.29], [4.89, 10.13, 2.02], [1.95, 0.78, 7.13], [7.0, 4.25, 6.08], [6.89, 4.3, 10.09], [3.43, 6.67, 3.82], [2.94, 7.68, 7.32]]}}, "density": {"method": "The volume that VASP's r²SCAN+rVV10 gave after the learned potential's quench.", "known_error": "It was 4% from the measured density (root mean square) in 45 oxide glasses and dense films.", "g_per_cm3": 3.74}, "thermal_conductivity": {"method": "Calculated by the harmonic theory of Allen and Feldman, in r²SCAN+rVV10 without spin, by our plane-wave PAW DFT code. That relaxed the cell's atoms again at its volume, to 0.003 eV/Å, and found its force constants by perturbation theory, at 500 eV and Γ. They were interpolated to 4×4×4 wavevectors, with the long-ranged forces of the Born charges. A mode's diffusivity sums its couplings to the others by the heat flux, and we gave that sum's delta function a Gaussian's standard deviation of 1.5 meV, which is four spacings of the lower half of the modes. The modes have Bose–Einstein statistics, and the structure is frozen at every temperature. Anharmonicity, the long free paths of sound waves, any electrons' heat and a film's interfaces are left out.", "known_error": "It usually reads low, and it failed its check on films. For about 55 bulk oxide glasses at room temperature, it gave a median 0.8 of the measured value, and 0.65 to 1.1 for eight in ten. About a quarter of those were measured as diffusivities, which we multiplied by our own heat capacities. For 19 oxide and nitride films the median was 0.8 too, but that range was 0.5 to 1.6, and it predicted the changes between one laboratory's films no better than assuming none. In–Zn and In–Ga–Zn oxides read 0.45 to 0.75, and no oxide of Hf or Zr could be checked. Other temperatures are nearly unchecked, and the cold values can be much lower still, as Si₃N₄'s was at 100 K.", "at_300_k_w_per_m_k": 0.962, "along_x_y_and_z_at_300_k_w_per_m_k": [0.904, 1.02, 0.964], "by_temperature_w_per_m_k": {"100 K": 0.404, "150 K": 0.608, "200 K": 0.762, "250 K": 0.876, "300 K": 0.962, "400 K": 1.08, "500 K": 1.15, "600 K": 1.19}}, "dielectric_response": {"method": "Perturbation theory in r²SCAN+rVV10 by our DFT code, on a shifted 2×2×2 mesh, with the ions' part from the harmonic modes at Γ. One soft mode can dominate that part in a cell.", "known_error": "These weren't themselves checked against measurements. In 356 oxide cells both constants were a median 2% above those of a method in VASP, whose static constant erred by about 25% against measured oxides. That one was 1.6 to 1.8 times too high for five of nine films with much La or Zr, and only 0.4 to 0.6 of the four highest measured constants, those of Nb₂O₅, SrTa₂O₆, LaLuO₃ and a bismuth borate.", "electronic_dielectric_constant": 3.84, "static_dielectric_constant": 11.7, "mean_born_charges_e": {"N": -2.46, "O": -2.11, "Si": 3.26, "Y": 3.71}}, "run_times": ["r²SCAN+rVV10 relaxation, perturbation theory with a field and Allen–Feldman sums in our DFT code (99 atoms): 480 s on 16 vCPUs (AMD EPYC)."]}